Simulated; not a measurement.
{"formula": "La12Ni5Al", "space_group": "Immm", "property": "Bader charges", "method": {"name": "r²SCAN, with Bader's analysis of the density", "program": "our DFT code", "known_error": "In our tests on over 100 crystals, our DFT code's and VASP's mean charges of an element differed by 0.01 e in the median, and by about 0.3 e at most, in perchlorates, where our DFT code's match a calculation with all the electrons."}, "notes": ["Sites are numbered by element in the order of the structure's list, and are given only where an element's atoms differ by 0.05 e or more.", "A Bader charge is not an oxidation state: in a salt it's usually smaller, and in an alloy it also counts how the atoms share the space.", "Our own script averages the atoms' charges, and gives any maximum of the density on a bond between two like atoms of a non-metal or metalloid to those atoms.", "Electrons between the atoms, as in an electride, count as an atom's unless the density has a maximum there."], "values": {"mean_charges_e": {"La": 0.77, "Ni": -1.48, "Al": -1.81}, "charges_of_unlike_sites_e": {"La1": 0.61, "La2": 0.81, "La3": 0.89, "Ni1": -1.68, "Ni2": -1.38, "Ni3": -1.49}, "mean_basin_volumes_Å3": {"La": 29.5, "Ni": 23.9, "Al": 42.1}}, "structure": {"cell": {"a": 9.736, "b": 10.064, "c": 10.516}, "sites": [["La", "8l", 0, 0.1851, 0.1987], ["La", "8m", 0.3098, 0, 0.3286], ["La", "8n", 0.3092, 0.1784, 0], ["Ni", "2a", 0, 0, 0], ["Ni", "4g", 0, 0.3661, 0], ["Ni", "4j", 0.5, 0, 0.1281], ["Al", "2c", 0.5, 0.5, 0]], "relaxed_in": "r²SCAN", "starting_structure": "a calculated one from the Alexandria database"}, "ground_state": {"method": "r²SCAN", "program": "our DFT code", "energy_above_hull_meV_per_atom": 8, "magnetic_order": "none"}, "run_times": {"this_property": ["Our DFT code, r²SCAN single point with Bader charges (18 atoms, 192 k-points): 58 s on 16 vCPUs (Intel Xeon)."]}}